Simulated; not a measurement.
{"material": "amorphous SiO₂/largely crystalline HfO₂ with an oxide layer of 75% Ho and 25% Nb", "family": "dipole layers between amorphous silica and largely crystalline hafnia", "design": {"dopant": "Nb", "codopant": "Ho", "share": 75}, "added_cations_1e14_per_cm2": {"Ho": 5.44, "Nb": 1.81}, "method": "Learned potentials made this structure. NEP89 quenched the two films, and PET-MAD relaxed them, and then, with every mass set to 25 u, melted the middle of the stack at 5000 K, held it at 3200 K for 4.5 ps, cooled it to 1400 K in 9 ps and then to 100 K, and relaxed it. r²SCAN in our DFT code at 500 eV (PAW, Γ point, dipole correction) then relaxed it for up to 12 steps, towards 0.12 eV/Å. Atoms tagged 0 stayed where the potentials put them, and those tagged 2 moved as one body. The undoped stacks' and crystalline oxides' values were calculated beforehand in our DFT code, with the same PAW files. A threshold shift is the vacuum step of a blank, which is the same stack with a layer of HfO₂, less this stack's. The learned potential is poor for open 4f shells, so it melted Y in place of Ho, and only the DFT relaxation tells the two apart. There Ho is trivalent, with its 4f electrons held in the core, so their levels are left out of the gap.", "check_against_measurements": "This method missed its check: for six elements, differences between mean shifts were 0.32 V off, where 0.25 was allowed and predicting no change gives 0.44. That supports a large change's direction, and not its size. The other quantities are unchecked. No measured shift was compared for Ho. No measured shift was compared for Nb.", "limits": "There is no silicon channel, gate metal or fixed charge, and the layer was put at the interface by hand. The potentials have no explicit long-range electrostatics. PET-MAD's energies favour large dipoles more than r²SCAN's do, so it probably exaggerates differences between layers. The slab's free faces can set its gap. The melt's height is fixed by an assumed volume for each oxide, which the added thickness mostly repeats.", "note": "This is one small glass. Its step scatters from glass to glass by 0.6 to 1.2 V, depending on the layer, so only the mean of many is a prediction. A state's shares are as our DFT code divides it among the atoms, and another division would give other shares.", "caution": "Some of these results are doubtful; see the notes after them.", "zero_of_the_shifts": "The blank only adds HfO₂ to HfO₂, which should shift nothing, yet its vacuum step lies 0.26 ± 0.05 V from that of the stack with no layer, for an unknown cause. So the zero of these shifts is unsure by about that much, and those from the blank were mostly more negative than the measured ones.", "threshold_shift_of_all_cells_V": {"mean": -0.393, "standard_error": 0.077, "cells": 127, "mean_from_the_stack_with_no_layer": -0.137}, "r2SCAN": {"vacuum_step_hafnia_less_silica_eV": -2.112, "slab_gap_eV": 4.097, "highest_filled_state_shares": {"O": 0.96, "Si": 0.02, "Hf": 0.0, "Ho": 0.01, "Nb": 0.01}, "lowest_empty_state_shares": {"O": 0.4, "Si": 0.0, "Hf": 0.6, "Ho": 0.0, "Nb": 0.0}, "threshold_shift_V": 0.743, "largest_force_left_eV_per_angstrom": 0.115, "dopants": {"Ho": {"effective_coordination_number": 5.52, "oxygen_bond_angstrom": 2.246, "share_of_its_oxygens_on_Si": 0.3, "share_of_its_oxygens_on_Hf": 0.57}, "Nb": {"effective_coordination_number": 4.71, "oxygen_bond_angstrom": 1.93, "share_of_its_oxygens_on_Si": 0.5, "share_of_its_oxygens_on_Hf": 0.1}}, "Si_O_Si_bridges": 42, "oxygens_on_one_Si": 12, "O_O_bonds": 0}, "structure_from_the_learned_potentials": {"cell_angstrom": [10.5, 10.5, 29.0], "elements": "O O Si O O O O Si Si O O Si O O O Si O O Si Si Si O O Si O O O Si O O Si Si O O O O O Si Si O O O Si Si O O Si O O Si O O O O O O O O O Si O Si Si O O O O Si Si O O Si Hf O O O Hf Hf O O O Hf O Hf O Hf Hf O O Hf Hf O O O O Hf O O O O Hf Hf O Hf Hf O O O O O O O O O Hf Hf Hf Hf O O O O O Hf O O Hf O O O O Hf O O O Hf Hf O O O Hf O O O Ho Ho O O Ho Nb O O O Nb O Ho O O O O O O O Ho Ho O", "tags": "1000101110101100011011011111001100111011010100010001010111100101000010001122121211112122222221222112121221121122111212221221111111121222112212211111111111111111111111", "positions_angstrom": [[3.014, 6.894, 14.464], [0.514, 7.755, 7.802], [7.578, 5.099, 5.84], [5.448, 2.96, 7.195], [6.749, 1.496, 16.602], [6.96, 9.418, 5.623], [9.733, 8.209, 11.379], [6.981, 2.562, 11.309], [2.795, 0.435, 9.321], [1.35, 4.02, 5.256], [1.428, 1.145, 9.867], [0.034, 3.964, 6.24], [3.562, 10.243, 10.575], [7.634, 9.49, 12.587], [3.249, 5.728, 5.486], [6.077, 6.374, 8.094], [7.47, 6.648, 5.267], [9.744, 6.287, 9.402], [1.02, 2.532, 10.588], [3.808, 7.034, 6.25], [5.167, 4.847, 10.465], [6.154, 3.961, 11.413], [5.039, 7.69, 5.422], [7.833, 0.792, 15.603], [8.976, 5.505, 11.761], [2.246, 3.541, 10.243], [7.434, 2.121, 9.805], [6.406, 10.494, 12.912], [6.71, 7.757, 7.527], [0.316, 5.029, 7.432], [7.889, 0.75, 9.036], [3.555, 10.259, 12.187], [4.504, 6.445, 7.624], [2.979, 3.756, 7.327], [8.659, 9.892, 15.913], [4.989, 9.744, 12.792], [8.247, 2.771, 12.311], [4.164, 3.02, 8.152], [9.09, 6.771, 10.775], [0.746, 2.446, 12.209], [4.05, 3.232, 5.004], [1.888, 6.026, 9.35], [5.555, 2.891, 5.588], [2.64, 1.908, 13.96], [9.461, 0.794, 8.434], [3.743, 1.508, 8.56], [9.966, 0.881, 6.905], [8.021, 10.095, 10.139], [0.534, 10.145, 6.592], [2.902, 4.169, 5.736], [2.411, 9.718, 8.332], [5.974, 5.987, 9.655], [6.595, 4.036, 5.076], [3.813, 5.45, 11.153], [0.008, 2.388, 6.628], [6.236, 1.288, 11.965], [6.665, 0.421, 14.469], [1.177, 5.308, 11.829], [2.49, 9.219, 12.84], [0.559, 6.25, 8.443], [9.084, 4.483, 5.675], [8.249, 8.926, 11.198], [1.488, 8.949, 7.246], [4.668, 3.764, 9.428], [8.576, 0.774, 6.095], [6.12, 1.372, 5.413], [6.996, 5.216, 7.376], [7.029, 0.372, 6.349], [2.275, 5.115, 10.655], [2.605, 8.134, 6.36], [6.599, 0.377, 7.974], [6.583, 7.89, 5.903], [1.609, 2.095, 18.693], [2.898, 9.146, 20.241], [6.441, 5.567, 23.988], [1.522, 0.319, 22.182], [4.412, 3.883, 19.843], [2.633, 9.066, 22.464], [1.343, 5.223, 16.393], [9.299, 3.817, 21.984], [8.42, 5.713, 16.669], [1.609, 5.627, 18.599], [9.014, 1.906, 15.473], [9.535, 3.82, 19.902], [3.999, 2.069, 23.953], [1.68, 9.049, 18.471], [0.047, 0.315, 23.57], [4.052, 0.319, 21.988], [9.248, 2.068, 23.944], [2.636, 2.068, 22.473], [7.883, 5.566, 22.46], [9.246, 5.571, 23.94], [6.443, 9.062, 23.989], [1.593, 0.76, 14.403], [1.19, 2.067, 23.996], [5.298, 0.313, 23.573], [4.05, 3.816, 21.989], [0.435, 0.404, 18.284], [2.924, 2.021, 20.304], [6.769, 3.814, 22.182], [4.352, 7.256, 19.836], [5.296, 7.313, 23.567], [5.478, 5.571, 20.022], [5.297, 3.814, 23.574], [7.885, 2.065, 22.466], [8.164, 5.581, 20.057], [2.924, 5.552, 20.283], [1.52, 3.816, 22.183], [0.423, 3.872, 18.429], [5.596, 0.07, 18.292], [9.297, 7.315, 21.977], [6.769, 0.315, 22.179], [0.205, 5.64, 20.121], [8.368, 7.731, 18.268], [6.948, 2.07, 18.58], [0.044, 3.816, 23.572], [6.902, 9.066, 18.854], [2.633, 5.568, 22.467], [1.189, 5.569, 23.99], [9.301, 0.32, 21.982], [0.387, 7.276, 18.172], [4.047, 7.314, 21.983], [6.442, 2.063, 23.993], [4.24, 0.278, 19.87], [8.146, 2.122, 20.343], [0.174, 2.073, 20.158], [9.576, 0.333, 19.905], [5.42, 2.066, 19.926], [3.001, 0.373, 18.185], [2.926, 7.319, 18.365], [3.012, 3.849, 18.345], [0.044, 7.316, 23.564], [8.202, 9.05, 20.415], [1.516, 7.317, 22.172], [4.0, 9.064, 23.939], [7.883, 9.065, 22.459], [7.074, 5.601, 18.303], [5.437, 9.002, 20.239], [6.767, 7.316, 22.171], [1.191, 9.063, 23.989], [9.594, 7.359, 19.862], [9.248, 9.067, 23.934], [3.998, 5.569, 23.944], [8.372, 3.544, 18.212], [9.794, 3.949, 16.328], [9.62, 7.748, 16.3], [0.227, 9.07, 19.965], [3.658, 9.217, 15.599], [0.264, 0.594, 15.991], [2.237, 8.522, 14.618], [0.434, 7.564, 14.516], [7.62, 7.526, 10.643], [5.827, 3.923, 18.137], [9.785, 3.818, 12.206], [2.332, 3.52, 14.066], [1.338, 5.597, 13.957], [5.863, 7.325, 18.256], [10.038, 4.285, 14.062], [3.825, 1.942, 15.184], [1.365, 2.39, 16.651], [8.129, 0.295, 18.535], [10.144, 3.342, 10.266], [3.347, 1.322, 12.615], [3.015, 3.779, 16.143], [4.706, 0.36, 16.277], [1.126, 9.08, 16.435]]}, "structure_after_r2SCAN": {"cell_angstrom": [10.5, 10.5, 29.0], "elements": "O O Si O O O O Si Si O O Si O O O Si O O Si Si Si O O Si O O O Si O O Si Si O O O O O Si Si O O O Si Si O O Si O O Si O O O O O O O O O Si O Si Si O O O O Si Si O O Si Hf O O O Hf Hf O O O Hf O Hf O Hf Hf O O Hf Hf O O O O Hf O O O O Hf Hf O Hf Hf O O O O O O O O O Hf Hf Hf Hf O O O O O Hf O O Hf O O O O Hf O O O Hf Hf O O O Hf O O O Ho Ho O O Ho Nb O O O Nb O Ho O O O O O O O Ho Ho O", "tags": "1000101110101100011011011111001100111011010100010001010111100101000010001122121211112122222221222112121221121122111212221221111111121222112212211111111111111111111111", "positions_angstrom": [[3.234, 6.971, 14.534], [0.514, 7.755, 7.802], [7.578, 5.099, 5.84], [5.448, 2.96, 7.195], [6.974, 1.663, 16.615], [6.96, 9.418, 5.623], [9.833, 8.295, 11.291], [7.107, 2.642, 11.319], [2.816, 0.427, 9.335], [1.35, 4.02, 5.256], [1.463, 1.153, 9.907], [0.034, 3.964, 6.24], [3.622, 10.281, 10.598], [7.819, 9.619, 12.595], [3.249, 5.728, 5.486], [6.077, 6.374, 8.094], [7.47, 6.648, 5.267], [9.75, 6.292, 9.416], [1.104, 2.56, 10.618], [3.808, 7.034, 6.25], [5.226, 4.869, 10.443], [6.23, 4.01, 11.395], [5.039, 7.69, 5.422], [8.052, 0.931, 15.628], [9.137, 5.605, 11.847], [2.327, 3.561, 10.24], [7.506, 2.141, 9.818], [6.578, 10.593, 12.953], [6.71, 7.757, 7.527], [0.316, 5.029, 7.432], [7.892, 0.759, 9.028], [3.722, 10.345, 12.209], [4.504, 6.445, 7.624], [2.979, 3.756, 7.327], [8.887, 10.039, 15.948], [5.171, 9.827, 12.789], [8.379, 2.9, 12.301], [4.164, 3.02, 8.152], [9.166, 6.826, 10.803], [0.875, 2.508, 12.245], [4.05, 3.232, 5.004], [1.898, 6.033, 9.344], [5.555, 2.891, 5.588], [2.856, 2.036, 13.98], [9.461, 0.794, 8.434], [3.743, 1.508, 8.56], [9.966, 0.881, 6.905], [7.988, 10.075, 10.1], [0.534, 10.145, 6.592], [2.902, 4.169, 5.736], [2.411, 9.718, 8.332], [6.026, 6.028, 9.66], [6.595, 4.036, 5.076], [3.876, 5.485, 11.128], [0.008, 2.388, 6.628], [6.383, 1.395, 12.038], [6.857, 0.508, 14.518], [1.301, 5.347, 11.859], [2.685, 9.32, 12.932], [0.559, 6.25, 8.443], [9.084, 4.483, 5.675], [8.328, 8.977, 11.198], [1.488, 8.949, 7.246], [4.72, 3.791, 9.402], [8.576, 0.774, 6.095], [6.12, 1.372, 5.413], [6.996, 5.216, 7.376], [7.029, 0.372, 6.349], [2.343, 5.138, 10.637], [2.605, 8.134, 6.36], [6.599, 0.377, 7.974], [6.583, 7.89, 5.903], [1.844, 2.292, 18.705], [3.128, 9.363, 20.244], [6.677, 5.776, 23.995], [1.758, 0.528, 22.189], [4.656, 4.091, 19.845], [2.869, 9.275, 22.471], [1.547, 5.368, 16.393], [9.535, 4.027, 21.991], [8.72, 5.894, 16.724], [1.841, 5.816, 18.599], [9.238, 2.045, 15.496], [9.775, 4.014, 19.909], [4.234, 2.278, 23.959], [1.912, 9.241, 18.49], [0.282, 0.525, 23.576], [4.288, 0.529, 21.995], [9.483, 2.278, 23.95], [2.872, 2.278, 22.48], [8.119, 5.776, 22.467], [9.482, 5.781, 23.946], [6.678, 9.271, 23.996], [1.802, 0.913, 14.445], [1.426, 2.276, 24.003], [5.533, 0.523, 23.58], [4.285, 4.025, 21.996], [0.676, 0.595, 18.302], [3.156, 2.227, 20.312], [7.004, 4.024, 22.188], [4.599, 7.453, 19.842], [5.532, 7.523, 23.574], [5.715, 5.776, 20.067], [5.533, 4.024, 23.581], [8.12, 2.275, 22.473], [8.408, 5.78, 20.064], [3.163, 5.739, 20.275], [1.755, 4.026, 22.19], [0.676, 4.066, 18.456], [5.823, 0.262, 18.302], [9.532, 7.525, 21.984], [7.005, 0.525, 22.186], [0.449, 5.843, 20.13], [8.598, 7.925, 18.28], [7.187, 2.276, 18.583], [0.28, 4.026, 23.579], [7.135, 9.266, 18.863], [2.869, 5.778, 22.473], [1.424, 5.779, 23.997], [9.536, 0.53, 21.988], [0.624, 7.466, 18.182], [4.283, 7.524, 21.989], [6.677, 2.272, 24.0], [4.475, 0.486, 19.87], [8.378, 2.329, 20.351], [0.412, 2.27, 20.172], [9.814, 0.531, 19.912], [5.654, 2.266, 19.928], [3.246, 0.585, 18.172], [3.162, 7.52, 18.379], [3.268, 4.026, 18.326], [0.28, 7.526, 23.571], [8.434, 9.248, 20.421], [1.752, 7.526, 22.179], [4.235, 9.274, 23.946], [8.119, 9.275, 22.465], [7.342, 5.809, 18.303], [5.674, 9.206, 20.252], [7.003, 7.525, 22.178], [1.426, 9.273, 23.996], [9.829, 7.555, 19.87], [9.484, 9.277, 23.941], [4.233, 5.779, 23.951], [8.635, 3.714, 18.212], [10.036, 4.106, 16.349], [9.863, 7.908, 16.337], [0.463, 9.262, 19.977], [3.907, 9.34, 15.672], [0.486, 0.762, 16.021], [2.485, 8.612, 14.703], [0.682, 7.665, 14.585], [7.674, 7.541, 10.78], [6.093, 4.141, 18.174], [9.953, 3.915, 12.257], [2.555, 3.654, 14.052], [1.534, 5.717, 13.966], [6.101, 7.511, 18.284], [10.256, 4.402, 14.115], [4.026, 2.087, 15.22], [1.561, 2.578, 16.658], [8.368, 0.496, 18.552], [10.242, 3.402, 10.321], [3.548, 1.414, 12.642], [3.198, 3.936, 16.13], [4.923, 0.522, 16.3], [1.352, 9.256, 16.455]]}, "notes_on_the_results": {"known_limit": "Where our DFT code holds a lanthanide's 4f shell in the core, it uses pslibrary's PAW files with an added f projector. That projector was set by agreement with VASP, so a repeat in VASP isn't wholly independent. "}, "run_times": ["melt and quench of 2 cells with the learned potential PET-MAD, 64 runs (166 atoms): 2,017 to 4,886 s each on 4 vCPUs (AMD EPYC, Intel Xeon).", "r²SCAN relaxation in our DFT code, 128 runs (166 atoms): 128 to 1,450 s each on 16 vCPUs (AMD EPYC, Intel Xeon).", "HSE06 single point in our DFT code, 4 runs (166 atoms): 413 to 630 s each on 16 vCPUs (AMD EPYC)."]}